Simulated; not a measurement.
{"formula": "Nd2Ru3Ge5", "space_group": "Ibam", "property": "Bader charges", "method": {"name": "r²SCAN, with Bader's analysis of the density", "program": "our DFT code", "known_error": "In our tests on ten compounds of lanthanides with 4f in the core, our DFT code's charge on the lanthanide was 0.03 to 0.08 e higher than VASP's, and no other element's differed by more."}, "notes": ["Sites are numbered by element in the order of the structure's list, and are given only where an element's atoms differ by 0.05 e or more.", "A Bader charge is not an oxidation state: in a salt it's usually smaller, and in an alloy it also counts how the atoms share the space.", "Our own script averages the atoms' charges, and gives any maximum of the density on a bond between two like atoms of a non-metal or metalloid to those atoms.", "Electrons between the atoms, as in an electride, count as an atom's unless the density has a maximum there.", "The remaining notes are on the crystal's structure and ground state.", "Nd is calculated as trivalent, with its 4f electrons held in the core, so their moment and levels are left out. Its PAW file is pslibrary's, regenerated with an added f projector that was set by agreement with VASP."], "caution": "The crystal's structure or ground state is in some doubt; see the notes after the results.", "values": {"mean_charges_e": {"Nd": 1.57, "Ru": -0.68, "Ge": -0.22}, "charges_of_unlike_sites_e": {"Ru1": -0.48, "Ru2": -0.78, "Ge1": -0.12, "Ge2": -0.24, "Ge3": -0.24}, "mean_basin_volumes_Å3": {"Nd": 18.8, "Ru": 19.1, "Ge": 17.3}}, "structure": {"cell": {"a": 9.948, "b": 12.468, "c": 5.859}, "sites": [["Nd", "8j", 0.2315, 0.3637, 0], ["Ru", "4a", 0, 0, 0.25], ["Ru", "8j", 0.0937, 0.6456, 0], ["Ge", "4b", 0.5, 0, 0.25], ["Ge", "8g", 0, 0.2104, 0.25], ["Ge", "8j", 0.17, 0.0914, 0]], "relaxed_in": "r²SCAN", "starting_structure": "a calculated one from the Open Quantum Materials Database"}, "ground_state": {"method": "r²SCAN", "program": "our DFT code", "energy_above_hull_meV_per_atom": 0, "magnetic_order_without_4f_moments": "none"}, "notes_on_the_results": {"notes": ["The remaining notes are on the crystal's structure and ground state.", "Learned potentials relaxed some other structures of this formula and put them higher, and DFT didn't calculate them, so one may still be lower."]}, "run_times": {"this_property": ["Our DFT code, r²SCAN single point with Bader charges (20 atoms, 288 k-points): 42 s on 16 vCPUs (AMD EPYC)."]}}